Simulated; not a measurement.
{"formula": "C16H17NO3S", "space_group": "P-1", "property": "orbital make-up of the electronic states", "method": {"name": "r²SCAN+rVV10, with Löwdin's projections of the states", "program": "our DFT code", "known_error": "In our tests on 61 crystals, our DFT code and VASP agreed within 0.05 eV on a centre and 1 point on a share nine times in ten, but another choice of orbitals often changes a share by 10 to 60% of itself, and typically moves a centre by 0.1 eV, or by 0.3 for an early metal's d and 0.7 for a metal's p."}, "notes": ["Our DFT code projects the states on free atoms' orbitals, made orthogonal by Löwdin's method, and our own script averages over energy, so counts and shares are approximate.", "A shell's centre is the mean energy of the middle 80% of its filled states, over all its element's atoms, and its marks are the means around their 10% and 90% points. Its count includes its share of the bonds, so a formally empty shell has one too.", "Energies are from the valence-band top, and states are counted down to −12 eV. A shell may have gaps between its marks, so its centre is a mean and needn't be a level. Weight in a distant band can pull a mark far out, and the centre too.", "The shares of the highest filled and the lowest empty state are means over any states that are degenerate with them. Those within 0.3 eV can differ, since a flatter band nearby can outweigh that state.", "The rest of the states lies in shells that aren't named, such as most elements' outer s, or in no orbital, as between the atoms.", "The remaining notes are on the crystal's structure and ground state.", "In a crystal of molecules, the gap in r²SCAN+rVV10 was typically 35 to 45% narrower than by G₀W₀ in our tests."], "caution": "Some of these results are doubtful; see the notes after them.", "values": {"filled_shells": {"C 2p": {"electrons_per_atom": 2.8, "centre_eV": -4.94, "lower_mark_eV": -9.4, "upper_mark_eV": -1.3}, "H 1s": {"electrons_per_atom": 0.7, "centre_eV": -5.58, "lower_mark_eV": -10.2, "upper_mark_eV": -2.9}, "O 2p": {"electrons_per_atom": 4.5, "centre_eV": -4.03, "lower_mark_eV": -8.0, "upper_mark_eV": -1.0}, "N 2p": {"electrons_per_atom": 3.5, "centre_eV": -6.21, "lower_mark_eV": -10.5, "upper_mark_eV": -1.4}, "S 3p": {"electrons_per_atom": 4.0, "centre_eV": -2.28, "lower_mark_eV": -6.7, "upper_mark_eV": -0.4}}, "shares_within_0.3_eV_of_the_valence_band_top_percent": {"C 2p": 81, "O 2p": 9, "S 3p": 8, "H 1s": 1, "the rest": 1}, "shares_within_0.3_eV_of_the_conduction_band_bottom_percent": {"C 2p": 66, "O 2p": 18, "N 2p": 6, "S 3p": 5, "H 1s": 1, "the rest": 5}, "shares_of_the_highest_filled_state_percent": {"C 2p": 83, "O 2p": 8, "S 3p": 7, "H 1s": 1, "the rest": 1}, "shares_of_the_lowest_empty_state_percent": {"C 2p": 64, "O 2p": 21, "S 3p": 5, "N 2p": 3, "H 1s": 1, "the rest": 5}}, "structure": {"cell": {"a": 7.903, "b": 9.672, "c": 10.047, "alpha": 73.88, "beta": 82.89, "gamma": 74.82}, "sites": [["C", "2i", 0.0056, 0.0587, 0.287], ["C", "2i", 0.0453, 0.3184, 0.9027], ["C", "2i", 0.0487, 0.1887, 0.8674], ["C", "2i", 0.0736, 0.8362, 0.6364], ["C", "2i", 0.0782, 0.4411, 0.8014], ["C", "2i", 0.0872, 0.1792, 0.7303], ["C", "2i", 0.103, 0.042, 0.6898], ["C", "2i", 0.1131, 0.4336, 0.6642], ["C", "2i", 0.1191, 0.3034, 0.6291], ["C", "2i", 0.1768, 0.0467, 0.2121], ["C", "2i", 0.226, 0.8724, 0.5711], ["C", "2i", 0.358, 0.8071, 0.4783], ["C", "2i", 0.3683, 0.5242, 0.303], ["C", "2i", 0.4131, 0.7507, 0.9245], ["C", "2i", 0.4408, 0.6353, 0.3423], ["C", "2i", 0.4785, 0.1345, 0.1065], ["H", "2i", 0.0238, 0.7457, 0.6277], ["H", "2i", 0.0181, 0.3229, 1.0099], ["H", "2i", 0.0248, 0.0935, 0.9468], ["H", "2i", 0.0753, 0.5422, 0.8293], ["H", "2i", 0.138, 0.5283, 0.5837], ["H", "2i", 0.1495, 0.2973, 0.5224], ["H", "2i", 0.2454, 0.5765, 0.2516], ["H", "2i", 0.3039, 0.7797, 0.9974], ["H", "2i", 0.3442, 0.0454, 0.5739], ["H", "2i", 0.3465, 0.4353, 0.3929], ["H", "2i", 0.3597, 0.7463, 0.831], ["H", "2i", 0.4606, 0.7255, 0.253], ["H", "2i", 0.4631, 0.4738, 0.231], ["H", "2i", 0.4284, 0.1289, 0.0122], ["H", "2i", 0.4455, 0.9761, 0.8444], ["H", "2i", 0.4354, 0.415, 0.6076], ["H", "2i", 0.4914, 0.6404, 0.972], ["O", "2i", 0.2424, 0.9541, 0.1476], ["O", "2i", 0.3149, 0.6997, 0.4403], ["O", "2i", 0.4937, 0.8476, 0.4371], ["N", "2i", 0.2405, -0.0033, 0.605], ["S", "2i", 0.2895, 0.1814, 0.2221]], "relaxed_in": "r²SCAN+rVV10", "starting_structure": "a measured one from the Crystallography Open Database"}, "ground_state": {"method": "r²SCAN+rVV10", "program": "our DFT code", "energy_above_hull_meV_per_atom": 164, "magnetic_order": "none"}, "notes_on_the_results": {"notes": ["What a shell has below the lowest energy that is counted, as in the 2s bands of N, O and F, is left out, so its count can be short. That limit may run through a band here, so the marks and centres of H 1s and N 2p may depend on it.", "The remaining notes are on the crystal's structure and ground state.", "Its volume ends 9% smaller than in the measured structure from which it began. The calculation leaves out thermal and zero-point expansion."]}, "run_times": {"this_property": ["Our DFT code, r²SCAN+rVV10 single point with density of states (76 atoms, 36 k-points, 288-point k-mesh for the density of states): 7.6 min on 16 vCPUs (Intel Xeon)."]}}